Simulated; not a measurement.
{"formula": "C4H6N2O", "space_group": "Fdd2", "property": "orbital make-up of the electronic states", "method": {"name": "r²SCAN+rVV10, with Löwdin's projections of the states", "program": "our DFT code", "known_error": "In our tests on 61 crystals, our DFT code and VASP agreed within 0.05 eV on a centre and 1 point on a share nine times in ten, but another choice of orbitals often changes a share by 10 to 60% of itself, and typically moves a centre by 0.1 eV, or by 0.3 for an early metal's d and 0.7 for a metal's p."}, "notes": ["Our DFT code projects the states on free atoms' orbitals, made orthogonal by Löwdin's method, and our own script averages over energy, so counts and shares are approximate.", "A shell's centre is the mean energy of the middle 80% of its filled states, over all its element's atoms, and its marks are the means around their 10% and 90% points. Its count includes its share of the bonds, so a formally empty shell has one too.", "Energies are from the valence-band top, and states are counted down to −12 eV. A shell may have gaps between its marks, so its centre is a mean and needn't be a level. Weight in a distant band can pull a mark far out, and the centre too.", "The shares of the highest filled and the lowest empty state are means over any states that are degenerate with them. Those within 0.3 eV can differ, since a flatter band nearby can outweigh that state.", "The rest of the states lies in shells that aren't named, such as most elements' outer s, or in no orbital, as between the atoms.", "The remaining notes are on the crystal's structure and ground state.", "In a crystal of molecules, the gap in r²SCAN+rVV10 was typically 35 to 45% narrower than by G₀W₀ in our tests."], "caution": "Some of these results are doubtful; see the notes after them.", "structure": {"cell": {"a": 11.741, "b": 16.549, "c": 9.431}, "sites": [["C", "16b", -0.0017, 0.1847, 0], ["C", "16b", 0.0412, 0.1854, 0.5501], ["C", "16b", 0.0818, 0.1005, 0.5535], ["C", "16b", 0.0801, 0.2517, 0.4744], ["H", "16b", 0.0486, 0.0669, 0.4625], ["H", "16b", 0.0537, 0.0701, 0.6501], ["H", "16b", 0.1184, 0.3279, 0.1636], ["H", "16b", 0.0756, 0.3474, 0.7976], ["H", "16b", 0.1048, 0.4336, 0.3894], ["H", "16b", 0.0962, 0.0043, 0.1564], ["O", "16b", 0.0025, 0.1114, 0.9573], ["N", "16b", 0.0525, 0.2927, 0.1224], ["N", "16b", 0.0791, 0.2151, 0.0882]], "relaxed_in": "r²SCAN+rVV10", "starting_structure": "a measured one from the Crystallography Open Database"}, "values": {"filled_shells": {"C 2p": {"electrons_per_atom": 2.7, "centre_eV": -5.3, "lower_mark_eV": -9.0, "upper_mark_eV": -1.2}, "H 1s": {"electrons_per_atom": 0.6, "centre_eV": -6.52, "lower_mark_eV": -10.3, "upper_mark_eV": -4.2}, "O 2p": {"electrons_per_atom": 4.8, "centre_eV": -3.61, "lower_mark_eV": -7.7, "upper_mark_eV": -0.7}, "N 2p": {"electrons_per_atom": 3.4, "centre_eV": -6.25, "lower_mark_eV": -10.4, "upper_mark_eV": -0.9}}, "shares_within_0.3_eV_of_the_valence_band_top_percent": {"N 2p": 36, "O 2p": 31, "C 2p": 31, "the rest": 2}, "shares_within_0.3_eV_of_the_conduction_band_bottom_percent": {"C 2p": 50, "N 2p": 30, "H 1s": 8, "O 2p": 4, "the rest": 8}, "shares_of_the_highest_filled_state_percent": {"N 2p": 34, "C 2p": 33, "O 2p": 32, "the rest": 1}, "shares_of_the_lowest_empty_state_percent": {"C 2p": 53, "N 2p": 32, "H 1s": 6, "O 2p": 3, "the rest": 6}}, "ground_state": {"method": "r²SCAN+rVV10", "program": "our DFT code", "energy_above_hull_meV_per_atom": 198, "magnetic_order": "none"}, "notes_on_the_results": {"notes": ["What a shell has below the lowest energy that is counted, as in the 2s bands of N, O and F, is left out, so its count can be short. That limit may run through a band here, so the marks and centres of H 1s and N 2p may depend on it.", "The remaining notes are on the crystal's structure and ground state.", "Its volume ends 7% smaller than in the measured structure from which it began. The calculation leaves out thermal and zero-point expansion.", "Another structure of this formula, in space group C2/c, made of separate C₄H₆ON₂ molecules whose atoms are bonded differently, lies 5 meV per atom below the crystal."]}, "run_times": {"this_property": ["Our DFT code, r²SCAN+rVV10 single point with density of states (52 atoms, 4×4×4 k-mesh, 9×9×9 k-mesh for the density of states): 1.8 min on 16 vCPUs (AMD EPYC)."]}}